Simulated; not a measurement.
{"formula": "La4IrTeS2", "space_group": "P2/m", "property": "relaxed structure and formation energy", "method": {"name": "r²SCAN+rVV10", "program": "our DFT code"}, "notes": ["DFT took every step of the relaxation. No distortion of lower symmetry was looked for, except any that an order of spins or orbitals brings, so the crystal may be unstable against one.", "The values with spin–orbit coupling rest on a further run, with no atom moved. All the others leave it out.", "The hull is built from a list of measured and predicted phases of these elements, in the same method. Most of those were relaxed by a learned potential and then loosely by DFT, which in a few left the potential's cell as it was.", "In our tests the cohesive energies of 22 transition metals missed by 0.4 eV per atom on average, and a compound carries its elements' errors in proportion.", "The states at the Fermi level are averaged over about 0.1 eV.", "A label such as La1 counts that element's sites, in the structure's order.", "The formation energy is relative to double hcp La, fcc Ir, trigonal Te and orthorhombic S₈.", "Our list of phases has no other structure of this formula, so none was compared."], "caution": "Some of these results are doubtful; see the notes after them.", "values": {"formation_energy_eV_per_atom": -1.803, "energy_above_hull_meV_per_atom": 86, "cohesive_energy_eV_per_atom": 5.95, "band_gap_eV": 0.0, "states_at_fermi_level_per_eV_per_atom": 0.63, "unenhanced_sommerfeld_coefficient_mJ_per_K2_per_mol_of_atoms": 1.49, "density_g_per_cm3": 6.94, "volume_Å3_per_atom": 28.09, "magnetic_order": "none", "formation_energy_with_spin_orbit_eV_per_atom": -1.793, "band_gap_with_spin_orbit_eV": 0.0, "states_at_fermi_level_with_spin_orbit_per_eV_per_atom": 0.62, "dimensions_of_bonding": 3, "is_polar": false, "nearest_neighbours_Å": {"La–Ir": 2.87, "La–S": 2.9, "La–Te": 3.15}, "neighbours": {"La1": "3 S (2 at 2.90 and 1 at 3.04 Å), 1 Ir at 3.14 Å, 2 Te at 3.15 Å and 1 La at 3.98 Å", "La2": "2 Ir at 2.87 Å, 3 S (1 at 2.99 and 2 at 3.18 Å) and 1 Te at 3.19 Å", "Ir": "6 La (4 at 2.87 and 2 at 3.14 Å) [octahedron, angles 86 to 94°]", "Te": "6 La (4 at 3.15 and 2 at 3.19 Å)", "S1": "6 La (4 at 2.90 and 2 at 2.99 Å)", "S2": "6 La (2 at 3.04 and 4 at 3.18 Å)"}, "shortest_distances_of_other_pairs_Å": {"La–La": 3.9}, "lowest_mixture_of_other_formulas": [{"formula": "LaS", "space_group": "Fm-3m", "share_of_atoms": 0.5, "formation_energy_eV_per_atom": -2.466, "structure_is_from": "the Materials Project"}, {"formula": "La6IrTe5", "space_group": "C2/m", "share_of_atoms": 0.3, "formation_energy_eV_per_atom": -1.688, "structure_is_by_analogy": true}, {"formula": "LaIr", "space_group": "P6_3/mmc", "share_of_atoms": 0.2, "formation_energy_eV_per_atom": -0.748, "structure_is_from": "Alexandria"}], "energy_above_that_mixture_meV_per_atom": 86}, "structure": {"cell": {"a": 7.436, "b": 4.213, "c": 7.629, "beta": 109.93}, "sites": [["La", "2m", 0.2747, 0, 0.7658], ["La", "2n", 0.2328, 0.5, 0.2179], ["Ir", "1a", 0, 0, 0], ["Te", "1f", 0, 0.5, 0.5], ["S", "1e", 0.5, 0.5, 0], ["S", "1g", 0.5, 0, 0.5]], "relaxed_in": "r²SCAN+rVV10", "before_relaxation": {"source": "a calculated one from the Alexandria database", "space_group": "P2/m", "cell": {"a": 7.427, "b": 4.234, "c": 7.618, "beta": 109.19}, "sites": [["La", "2m", 0.2695, 0, 0.7714], ["La", "2n", 0.2425, 0.5, 0.2255], ["Ir", "1a", 0, 0, 0], ["Te", "1f", 0, 0.5, 0.5], ["S", "1e", 0.5, 0.5, 0], ["S", "1g", 0.5, 0, 0.5]]}}, "repeats": [{"of": "relaxation and ground state", "report": ["VASP relaxed La₄IrTeS₂ again in r²SCAN+rVV10, from our DFT code's structure but with its own starting spins, with VASP's own PAW files and energies of the elements. Our DFT code's values are in brackets.", "It has space group P2/m, with a = 7.447 Å (7.436 Å), b = 4.213 Å (4.213 Å), c = 7.632 Å (7.629 Å), β = 109.99° (109.93°), and no atom shifted by more than 0.007 Å within the cell.", "Formation energy: −1.807 eV per atom (−1.803).", "Volume: 28.13 Å³ per atom (28.09).", "Gap: 0.00 eV (0.00)."], "run_times": {"this_calculation": ["The learned potential PET-OMat, finite-difference Hessian to precondition DFT's relaxation, 2 runs (8 atoms): 10 to 12 s each on 4 vCPUs (AMD EPYC)."]}}], "notes_on_the_results": {"notes": ["Through its 2 Te and 3 S, La1 shares edges with 8 La, and corners with 9 La (La–S/Te–La 87 to 180°). Through its 1 Te and 3 S, La2 shares edges with 5 La, and corners with 10 La (La–S/Te–La 83 to 180°). That count leaves out Ir.", "Started from a learned potential's guess instead, DFT relaxes the crystal into another form, which isn't clearly lower.", "No lower state came from starting with parallel or opposed spins."], "on_the_method": {"known_error": "On compounds with a large volume per atom in our tests, it missed measured formation enthalpies by 0.06 eV per atom and volumes by 1.7% on average. Its competing phases and elements may have used any of our builds. Put on one zero, their energies agreed within 0.13 meV per atom in nine of ten, but about one magnetic run in fifty ended in another state."}}, "run_times": {"relaxation_and_ground_state": ["The learned potential PET-MAD, first guess at the structure, which DFT may not use (8 atoms): 14 s on 4 vCPUs (Intel Xeon).", "Our DFT code, r²SCAN+rVV10 single point, 5 runs (8 atoms): from 10 s (160 k-points, light settings) to 23 s (48 k-points, spin-polarised) on 4 vCPUs (AMD EPYC), summing to 76 s.", "Our DFT code, r²SCAN+rVV10 single point, 18 runs: from 8 s (8 atoms, 144 k-points, spin-polarised, light settings) to 28 s (16 atoms, 72 k-points, spin-polarised, light settings) on 16 vCPUs (AMD EPYC), summing to 4.4 min.", "Our DFT code, r²SCAN+rVV10 relaxation, 5 runs (8 atoms): from 13 s (168 k-points, spin-polarised, 5 steps) to 37 s (168 k-points, spin-polarised, 6 steps) on 16 vCPUs (AMD EPYC), summing to 1.7 min.", "Our DFT code, r²SCAN+rVV10 single point with band energies (8 atoms, 200 k-points, bands at 311 k-points): 15 s on 16 vCPUs (AMD EPYC).", "Our DFT code, r²SCAN+rVV10 single point with density of states (8 atoms, 80 k-points, 640-point k-mesh for the density of states): 11 s on 16 vCPUs (AMD EPYC).", "Our DFT code, r²SCAN+rVV10+SOC single point with density of states (8 atoms, 80 k-points, 640-point k-mesh for the density of states): 41 s on 16 vCPUs (AMD EPYC).", "Together these used 2.0 vCPU-hours."]}}